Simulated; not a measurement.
{"formula": "SrHfO3", "space_group": "Pnma", "property": "barrier to an ion's migration", "of": {"ion": "Sr", "charge": 2, "mechanism": "vacancy", "path": "the easiest that leads in all three directions"}, "method": {"name": "r²SCAN in a supercell, on paths from nudged elastic bands in the learned potential PET-MAD", "program": "The DFT code, with UPET 0.3.1 and ASE 3.30 for the paths", "known_error": "For doubly charged ions in crystals without moments we have compared only four barriers with measurements, which plain r²SCAN missed by 0.1 to 0.3 eV, three of them too low; the highest of those barriers is about 2.7 eV."}, "notes": ["The barrier is the least energy, above the lowest form of one isolated vacancy, at which the hops that were found join into one network in three directions. The energy to make the vacancy, its binding to other defects, and zero-point motion are left out.", "The supercell has 80 atoms and repeats every 11.5 Å, with the crystal's lattice held. The vacancy is made by removing Sr²⁺, against a uniform background charge, so no polaron goes with it.", "The potential's own values, the neighbours at the saddle and the size corrections come from structures that the learned potential PET-MAD relaxed and DFT didn't. The potential was trained on r²SCAN, and has no notion of charge.", "Each energy has its own size correction, for the strain between the defect and its periodic copies, which the potential finds in a cell of 320 atoms. By a sum over point charges, the charge's interaction with its copies makes the barrier too high by about 0.8 eV divided by the static permittivity, which wasn't calculated.", "The limiting hop is that of DFT's path, and needn't be the one that sets the potential's own barrier.", "Fixed settings of the search for hops, unless a run says otherwise: BFGS relaxes the defect's forms to 0.015 eV/Å or for 150 steps, whichever comes first. A band starts with 5 to 9 images between its ends, and has springs of 1 eV/Å² and the improved tangent. FIRE moves it to 0.3 eV/Å or for 25 steps, and then, with its top image climbing and looser limits for the others, to 0.04 eV/Å or for 80 steps. A band that passes a resting place is split there. A top image that hasn't settled is then moved on its own, by BFGS. A hop is given up if its ends relax to other places, if over 0.12 eV/Å is left on its top image, or if an atom jumps over 2.2 Å between images. In a larger cell BFGS relaxes each form and saddle to 0.01 eV/Å or for 110 steps, with a saddle kept from moving along its band. Any band still running 120 minutes into the search is stopped, and so is any relaxation at 180 minutes.", "Fixed settings of DFT's correction of a hop: it takes up to 10 quasi-Newton steps, which start from the potential's force constants and move no atom over 0.2 Å. They end once the next is predicted to change the energy by under 0.02 eV, or 0.06 after the last that is allowed, and that change is added. A saddle whose first forces reach 0.15 eV/Å (rms) is also tested by a step off it, if any step is left.", "The values leave out spin–orbit coupling.", "The remaining notes are on the crystal's structure and ground state.", "The gap in r²SCAN is typically 20 to 30% too narrow, by our tests.", "With spin–orbit coupling a gap in r²SCAN is usually too narrow, so it needn't be nearer the real one than the gap without."], "caution": "Some of these results are doubtful; see the notes after them.", "values": {"barrier_in_all_three_directions_eV": 3.56, "hops_calculated_in_DFT": [{"between": "two Sr sites", "length_Å": 4.09, "saddle_above_the_lowest_form_eV": 3.46}, {"between": "two Sr sites", "length_Å": 4.14, "direction": "along ⟨101⟩", "saddle_above_the_lowest_form_eV": 3.56}, {"between": "two Sr sites", "length_Å": 4.04, "direction": "along ⟨101⟩", "saddle_above_the_lowest_form_eV": 3.61}], "neighbours_of_the_moving_ion": {"at_the_limiting_saddle": "4 O at 2.28 to 2.36 Å and 4 Hf at 3.03 to 3.08 Å", "nearest_other_atom_there": "O at 3.24 Å", "nearest_O_there_had_they_not_moved": "1.78 to 2.35 Å", "nearest_O_when_it_is_on_its_lattice_site": "8 at 2.53 to 2.89 Å"}, "size_correction_in_the_barrier_eV": -0.16, "by_the_learned_potential_alone": {"barrier_in_all_three_directions_eV": 3.54, "energies_along_the_limiting_hop_without_size_correction_eV": [0.0, 0.54, 2.35, 3.7, 3.0, 1.82, 0.85, 0.27, 0.0], "limiting_hop_bows_by_Å": 0.2}}, "structure": {"cell": {"a": 5.798, "b": 8.164, "c": 5.768}, "sites": [["Sr", "4c", 0.0264, 0.25, 0.4943], ["Hf", "4a", 0, 0, 0], ["O", "4c", 0.4849, 0.25, 0.5694], ["O", "8d", 0.2176, 0.5365, 0.7175]], "relaxed_in": "r²SCAN", "starting_structure": "a calculated one from the Materials Project"}, "ground_state": {"method": "r²SCAN", "program": "dft", "energy_above_hull_meV_per_atom": 0, "magnetic_order": "none"}, "notes_on_the_results": {"notes": ["For the lowest vacancy, the limiting saddle and 1 of the other saddles, DFT's energy is that of a structure which the potential relaxed and DFT didn't, since DFT's forces on it were already small.", "On the potential's vacancy and saddle, r²SCAN found forces of 0.04 eV/Å (rms), so small that the energy to be gained by relaxing was only estimated.", "The easiest path, which crosses the crystal along b, takes 3.46 eV, by a calculation that rests partly on structures which only the potential relaxed.", "The potential's own barrier is rough, as any over 3 eV is, since a potential learns few cells that are so squeezed.", "In the supercell the potential has 3.70 eV for the saddle that limits its own easiest path, and on the same structures, with no atom moved, a second potential, PET-OMat, has 3.68 eV.", "The search follows a limited number of forms and hops, and can miss a lower path. Of 6 candidate hops, 3 were followed to a saddle."]}, "run_times": {"this_property": ["The learned potential PET-MAD, relaxations and nudged elastic bands for a vacancy's hops (79 atoms, at least 3 paths, minima and saddles relaxed again with 319 atoms): 3.9 min on 16 vCPUs (Intel Xeon).", "The learned potential PET-MAD, finite-difference Hessian to precondition DFT's steps, 4 runs (79 atoms): 67 s to 1.8 min each on 4 vCPUs (AMD EPYC), summing to 5.9 min.", "r²SCAN single point, 5 runs (79 atoms, 1 k-point, charged cell): 21 to 36 s each on 4 vCPUs (AMD EPYC), summing to 2.0 min.", "Together these used 93 vCPU-minutes."]}}